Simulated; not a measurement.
{"formula": "LaCuSi", "space_group": "Immm", "property": "optical response and colour of a metal", "method": {"name": "r²SCAN", "program": "dft", "known_error": "In our tests on 21 metals, its reflectance near 633 nm missed the measured one by 4 percentage points in the median, but by 19 to 28 in copper, TiN and AuAl₂, and in an earlier test by 38 in VN."}, "notes": ["The spectrum is that of independent particles, without local fields or spin–orbit coupling. The free electrons' damping isn't calculated, but taken as 0.1 eV. The transitions between bands are smeared by 0.1 eV, and their lifetimes, which would smooth peaks and dips, are left out.", "A reflectance is a flat surface's at normal incidence, and the colour is that of its mirror reflection in daylight. They and ε are means over polarisations. The film is free-standing and has that mean ε, and the sunlight is AM1.5G. The sphere is far smaller than the wavelength, and a value for a range is a mean over photon energy. The dip is the lowest clear local minimum from 390 to 750 nm, and its place is only rough.", "r²SCAN puts the filled d bands of Cu too high, so any transitions from them begin too low, in a true metal by some tenths of an eV. r²SCAN misplaces the f levels of La, so the transitions from or to them are unreliable.", "The lowest plasmon is taken as the first energy at which ε₁ rises through zero with an ε₂ under 2, or under 5 if that zero is sharp. The strongest peak of energy loss can lie far higher. Over 8 eV ε₁ often grazes zero, so the plasmon can be many eV wide, and another zero could have counted. Its energy hasn't been tested against measurement."], "values": {"unscreened_plasma_energy_of_free_electrons_eV": 2.2, "least_unscreened_plasma_energy_over_polarisations_eV": 1.81, "polarisation_of_plasmon_and_onset": "along a", "lowest_plasmon_eV": 13.22, "interband_onset_eV": null, "reflectance_percent": {"450 nm": 43, "550 nm": 47, "633 nm": 43, "650 nm": 43}, "permittivity_at_633_nm": {"ε1": 6.0, "ε2": 14}, "dip_in_reflectance": {"wavelength_nm": 670, "reflectance_percent": 42}, "interband_ε2": {"0.5 eV": 48, "0.75 eV": 32, "1 eV": 25, "1.25 eV": 24, "1.5 eV": 16, "2 eV": 15, "3 eV": 11, "5 eV": 9.2}, "colour_CIELAB": {"L*": 74, "a*": -4, "b*": 3, "C*": 5}, "sunlight_absorbed_by_an_opaque_piece_percent": 51, "daylight_through_a_10_nm_film_percent": 28, "width_of_hyperbolic_range_eV": 0.0, "absorption_of_a_small_sphere_in_water_um2_per_um3": {"400 to 700 nm": 16, "700 to 1350 nm": 6.9}, "mean_interband_ε2_from_800_to_2500_nm": 28}, "structure": {"cell": {"a": 4.168, "b": 7.377, "c": 8.366}, "sites": [["La", "4i", 0, 0, 0.2582], ["Cu", "4g", 0, 0.3252, 0], ["Si", "4h", 0, 0.3363, 0.5]], "relaxed_in": "r²SCAN", "starting_structure": "a calculated one from the Alexandria database"}, "ground_state": {"method": "r²SCAN", "program": "dft", "energy_above_hull_meV_per_atom": 41, "magnetic_order": "none"}, "notes_on_the_results": {"notes": ["The free electrons' plasma energy is 2.20 eV (2.4 along a, 2.3 along b and 1.8 along c). The plasmon is given for light polarised along a, where the crystal conducts best. That polarisation's ε₁ first rises through zero at 0.32 eV, but with an ε₂ of 65 that is too damped to count as a plasmon. The lowest zero that is sharp, or has little loss, is the plasmon at 13.22 eV.", "Up to 8 eV, the mean ε₂ of the transitions between bands has a local peak of 17 at 2.2 eV. For light polarised along a, the ε₂ of the transitions between bands is already over 1 at 0.3 eV, the lowest energy that is looked at, so no onset is given. A clear window, in which it stays under 1 just above the plasmon, is looked for only where the plasmon lies under 5 eV.", "At 633 nm, depending on the polarisation, it reflects 41% along a, 44% along b and 45% along c, a contrast of 5 points by the unrounded values.", "The absorption of a small sphere of it in water has no strong, clear peak between 0.5 and 5 eV, but rises to 52 μm² per μm³ by 5 eV. The sphere's plasmon needs ε₁ near −3.5 and a small ε₂.", "From 2.39 eV to 3.42 eV, ε₁ is negative for one polarisation and positive for another, and that is the widest of several such stretches. But to count as hyperbolic it has to be larger in size than ε₂ in both, and no such range is 0.05 eV wide. Within that stretch it comes nearest at 3.08 eV, where ε is −1.2 + 11i along a, −0.45 + 11i along b and 4.3 + 10i along c.", "The remaining notes are on the crystal's structure and ground state.", "The crystal lies 41 meV per atom above another structure of this formula, a measured one (COD 1542213) in space group P6_3/mmc."]}, "run_times": {"this_property": ["r²SCAN single point with independent-particle optics (6 atoms, 540 k-points, 270-point k-mesh for the optics, 96 bands, k·p interpolation between the k-points): 1.8 min on 4 vCPUs (Intel Xeon)."]}}